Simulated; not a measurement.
{"formula": "PbO2", "space_group": "Pnma", "property": "lattice thermal conductivity", "of": {"temperature_K": 300}, "method": {"name": "the phonons' Boltzmann equation with three-phonon, four-phonon and isotope scattering but none by electrons, and wave-like tunnelling between branches, on forces from r²SCAN", "program": "The DFT code, phono3py 4.13 and FourPhonon 1.3, with our own scripts for the force constants", "known_error": "In our test of r²SCAN near 300 K on 44 crystals that are bonded in three dimensions, it lay typically 13% above single crystals' measured values and 50% above polycrystals', and one in ten was off by a factor of 2. None of those was a metal or a magnet, or held hydrogen."}, "notes": ["The conductivity is a mean over directions, for the perfect lattice as it is at 0 K, whether or not that survives to this temperature.", "The force constants were fitted to the forces in 118 randomly displaced supercells, without the long-range forces of Born charges, which need a gap.", "In r²SCAN the crystal has no gap, or one of under 0.1 eV. Heat that electrons carry, which is most of a good metal's, is left out, and so is their scattering of phonons. In our test, InAs, InSb and black phosphorus, whose calculated gaps are under 0.1 eV, came within 13% of their measured conductivities. Cu, TiC and θ-TaN came within 15% of the lattice's part in published calculations that have that scattering, but W was 4 times as high. Al was about 2 to 3.5 times as high as published even without it. TiN, HfN, TaC and NbC, which were checked for their high values, were 4 to 9 times as high as published lattice parts.", "The strongest bonds set the cubic forces' share, which says little of a loosely held atom.", "The carriers' medians are weighted by the heat that each mode carries, and that of the free path needn't be the product of the other two. These medians follow whichever modes still carry the heat, so more scattering can raise them.", "Branches are counted from the lowest at each wavevector.", "The phonons' mesh has 819 wavevectors, and a listed mode's share of the heat is that of all its equivalent wavevectors together. The modes nearest Γ also stand for the longer waves that the mesh misses, so their shares, and those of the lowest frequencies, depend on the mesh.", "Tunnelling between branches is in the conductivity, and is left out of the shares of the heat and of the medians.", "The grains' walls are taken to scatter every phonon. The values by axis within one grain have the bulk crystal's tunnelling.", "The heat capacity and the diffusivity too are the vibrations' alone.", "The supercells' electrons are smeared by 0.2 eV, which weakens any anomaly that comes from the Fermi surface.", "Wavevectors q are in the reciprocal axes of the conventional cell.", "The vibrations are calculated without spin–orbit coupling, which can shift them with such heavy atoms."], "caution": "The crystal's structure or ground state is in some doubt; see the notes after the results.", "structure": {"cell": {"a": 8.089, "b": 3.512, "c": 5.632}, "sites": [["Pb", "4c", 0.1642, 0.25, 0.1501], ["O", "4c", 0.3641, 0.25, 0.8819], ["O", "4c", 0.39, 0.25, 0.3957]], "relaxed_in": "r²SCAN", "starting_structure": "a calculated one from the Materials Project"}, "values": {"conductivity_W_per_m_K": 5.3, "conductivity_by_axis_W_per_m_K": {"a": 3.9, "b": 6.5, "c": 5.6}, "isotopically_pure_conductivity_W_per_m_K": 5.3, "conductivity_in_100_nm_grains_W_per_m_K": 3.9, "conductivity_by_axis_within_one_100_nm_grain_W_per_m_K": {"a": 2.8, "b": 4.9, "c": 4.0}, "frequency_below_which_heat_is_carried_in_100_nm_grains_cm-1": {"50%": 71, "90%": 331}, "percent_of_heat_by_the_lowest_three_branches_in_100_nm_grains": 51, "lattice_thermal_diffusivity_mm2_per_s": 2.1, "isochoric_heat_capacity_MJ_per_m3_K": 2.54, "heat_carriers": {"median_free_path_nm": 18, "median_speed_km_per_s": 2.2, "median_lifetime_ps": 8.6, "percent_of_heat_capacity_that_carries_half_the_heat": 1.8}, "frequency_below_which_heat_is_carried_cm-1": {"50%": 55, "90%": 295}, "percent_of_heat_by_frequency_cm-1": {"0 to 50": 47, "50 to 100": 29, "100 to 150": 9, "150 to 200": 1, "200 to 250": 1, "250 to 300": 3, "300 to 350": 4, "350 to 400": 2, "over 400": 3}, "percent_of_heat_by_branch": {"1": 18, "2": 27, "3": 19, "4": 6, "5": 4, "6": 2, "7 to 36": 24}, "modes_that_carry_the_most_heat": [{"branch": 3, "at": "q = (0, 0, 1/9)", "equivalent_wavevectors": 2, "frequency_cm-1": 29, "speed_km_per_s": 4.2, "lifetime_ps": 84, "percent_of_heat": 3.6}, {"branch": 2, "at": "q = (1/7, 1/13, 1/9)", "equivalent_wavevectors": 8, "frequency_cm-1": 30, "speed_km_per_s": 2.7, "lifetime_ps": 52, "percent_of_heat": 2.9}, {"branch": 2, "at": "q = (0, 1/13, 1/9)", "equivalent_wavevectors": 4, "frequency_cm-1": 26, "speed_km_per_s": 2.6, "lifetime_ps": 77, "percent_of_heat": 2.2}, {"branch": 2, "at": "q = (1/7, 0, 0)", "equivalent_wavevectors": 2, "frequency_cm-1": 17, "speed_km_per_s": 2.8, "lifetime_ps": 140, "percent_of_heat": 2.2}, {"branch": 3, "at": "q = (0, 1/13, 0)", "equivalent_wavevectors": 2, "frequency_cm-1": 32, "speed_km_per_s": 4.3, "lifetime_ps": 38, "percent_of_heat": 1.9}, {"branch": 2, "at": "q = (0, 1/13, 0)", "equivalent_wavevectors": 2, "frequency_cm-1": 20, "speed_km_per_s": 2.7, "lifetime_ps": 90, "percent_of_heat": 1.8}, {"branch": 3, "at": "q = (1/7, 1/13, 1/9)", "equivalent_wavevectors": 8, "frequency_cm-1": 46, "speed_km_per_s": 3.7, "lifetime_ps": 15, "percent_of_heat": 1.5}, {"branch": 3, "at": "q = (1/7, 1/13, 0)", "equivalent_wavevectors": 4, "frequency_cm-1": 42, "speed_km_per_s": 4.0, "lifetime_ps": 22, "percent_of_heat": 1.5}], "heat_capacity_weighted_anharmonic_linewidth_percent_of_frequency": 3.4, "cubic_forces_at_classical_thermal_displacements_percent_of_harmonic": 16, "four_phonon_percent_of_heat_carrying_phonons_scattering": 5, "tunnelling_percent_of_conductivity": 8}, "ground_state": {"method": "r²SCAN", "program": "dft", "energy_above_hull_meV_per_atom": 65, "magnetic_order": "none"}, "notes_on_the_results": {"notes": ["The conductivity would be 5% higher without four-phonon scattering, and unchanged in the relaxation-time approximation.", "Our own correction for the longest sound waves, which phono3py's mesh samples poorly, gives 10% of the conductivity.", "Tunnelling isn't calculated again for the mean values without four-phonon scattering, with one isotope of each element and in grains, but is held at 0.42 W/(m K).", "By the fitted force constants, the lowest optical mode at Γ is 53 cm⁻¹, moving the atoms mostly along c, with 92% of its kinetic energy on Pb; and the lowest mode of the waves that double the cell, at q = (1/2, 0, 0), is 34 cm⁻¹, moving the atoms mostly along c, with 87% of its kinetic energy on Pb and 13% on O. Under 40 cm⁻¹ the fit can be off by tens of cm⁻¹, and can hide a weak instability.", "A separate calculation of its harmonic spectrum, by frozen waves, found no imaginary mode at its own wavevectors.", "The remaining notes are on the crystal's structure and ground state.", "The crystal lies 65 meV per atom above another structure of this formula, a measured one (COD 9014175) in space group P4_2/mnm.", "The ground state's bands, in r²SCAN, touch or overlap only slightly, and that functional can close a real gap."]}, "run_times": {"this_property": ["Drawing of randomly displaced supercells: 3 s on 4 vCPUs (AMD EPYC).", "r²SCAN single point, 122 runs: from 11 s (36 atoms, 36 k-points) to 90 s (60 atoms, 4×4×4 k-mesh) on 16 vCPUs, summing to 55 min.", "phono3py and FourPhonon, phonon Boltzmann transport with three-phonon scattering and randomly sampled four-phonon processes, after a fit of force constants to given forces (12 atoms, 819 three-phonon q-points): 5.1 min on 16 vCPUs (AMD EPYC).", "Together these used 16 vCPU-hours."]}}